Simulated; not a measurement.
{"formula": "Sr3NiTa2O9", "space_group": "P-3m1", "property": "refractive index and optical absorption", "method": {"name": "r²SCAN+U by independent particles, moved to HSE06's gap, without excitons, local fields, phonons or spin–orbit coupling", "program": "dft", "known_error": "We have no test on magnets, and in our tests on 54 other crystals with direct gaps over 1.2 eV, it missed the refractive index measured below the gap by 3% on average."}, "notes": ["In a magnet one shift for all transitions is crude, and those within an ion's own shell, which colour many such crystals, are missing.", "Spin–orbit coupling, which is left out, narrows the band gap by an estimated 0.09 eV, and may move the onsets by as much.", "The onsets share the error of HSE06's gap. In our tests on 44 magnetic insulators of 3d metals, HSE06 missed the measured gap, mostly an edge of absorption, by 0.7 eV on average, and was usually too wide.", "The remaining notes are on the crystal's structure and ground state.", "In our tests on oxides of divalent Mn or Ni, the gap in r²SCAN with a U was mostly too narrow, by up to 1.8 eV.", "r²SCAN+U can choose the wrong magnetic order, or give one to a crystal that really has none."], "caution": "Some of these results are doubtful; see the notes after them.", "structure": {"cell": {"a": 5.644, "c": 6.951}, "sites": [["Sr", "1a", 0, 0, 0], ["Sr", "2d", "1/3", "2/3", 0.3403], ["Ni", "1b", 0, 0, 0.5], ["Ta", "2d", "1/3", "2/3", 0.8214], ["O", "3e", 0.5, 0, 0], ["O", "6i", 0.169, 0.831, 0.6722]], "relaxed_in": "r²SCAN+U (U = 2.4 eV on Ni)", "starting_structure": "a calculated one, made by putting other elements into a structure from the Materials Project or the Crystallography Open Database and relaxing it with the learned potential PET-OMat"}, "values": {"refractive_index_at_long_wavelengths": 2.03, "electronic_permittivity": 4.11, "refractive_index_at_589_nm": 2.07, "refractive_index_at_589_nm_by_polarisation": {"across c": 2.07, "along c": 2.06}, "birefringence_at_long_wavelengths": 0.013, "birefringence_at_589_nm": 0.014, "abbe_number": 35, "onset_of_direct_absorption_at_1_per_μm_eV": 5.13, "onset_above_band_gap_eV": 0.41, "onset_of_direct_absorption_at_10_per_μm_eV": 5.66, "direct_absorption_at_589_nm_per_μm": 0, "efficiency_of_an_ideal_solar_cell_0.5_μm_thick_by_direct_absorption_percent": 0.0}, "ground_state": {"method": "r²SCAN+U", "program": "dft", "energy_above_hull_meV_per_atom": 0, "magnetic_order": "antiferromagnetic"}, "notes_on_the_results": {"notes": ["Every transition is moved up by 1.01 eV, which makes the least direct gap 4.93 eV, as in HSE06. The band gap in HSE06 is 4.71 eV, and without phonons nothing is absorbed between the two.", "The transition across r²SCAN+U's least direct gap is forbidden or nearly so: its Kane energy 2|p|²/m is under 0.01 eV. The first transition at that point whose mean Kane energy is 1 eV or more lies 1.12 eV higher.", "The polarisations' onsets lie close together: their spread, from where one reaches 1 per μm to where all do, is 0.08 eV.", "Up to 12 eV, the mean ε₂, smoothed by 0.1 eV, has peaks of 6.1 at 7.5 eV and 4.6 at 10.5 eV.", "The order of its spins splits polarisations that the given structure makes alike, so the spread of the onsets is unsure, and the birefringence may owe something to that order."]}, "run_times": {"this_property": ["HSE06 single point with band energies (30 atoms, 18 k-points, bands at 7 k-points, spin-polarised): 91 s on 16 vCPUs (AMD EPYC).", "r²SCAN+U single point with independent-particle optics, 2 runs (30 atoms, 144 k-points, spin-polarised): 2.5 min (1 k-point for the optics, 110 empty bands) and 75 min (145 empty bands, k·p interpolation between the k-points) on 16 vCPUs.", "Together these used 21 vCPU-hours."]}}